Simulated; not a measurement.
{"formula": "Ti2NiPtCu2Al2", "space_group": "P-4m2", "property": "optical response and colour of a metal", "method": {"name": "r²SCAN", "program": "dft", "known_error": "In our tests on 21 metals, its reflectance near 633 nm missed the measured one by 4 percentage points in the median, but by 19 to 28 in copper, TiN and AuAl₂, and in an earlier test by 38 in VN."}, "notes": ["The spectrum is that of independent particles, without local fields or spin–orbit coupling. The free electrons' damping isn't calculated, but taken as 0.1 eV. The transitions between bands are smeared by 0.1 eV, and their lifetimes, which would smooth peaks and dips, are left out.", "A reflectance is a flat surface's at normal incidence, and the colour is that of its mirror reflection in daylight. They and ε are means over polarisations. The film is free-standing and has that mean ε, and the sunlight is AM1.5G. The sphere is far smaller than the wavelength, and a value for a range is a mean over photon energy. The dip is the lowest clear local minimum from 390 to 750 nm, and its place is only rough.", "r²SCAN puts the filled d bands of Cu too high, so any transitions from them begin too low, in a true metal by some tenths of an eV.", "The lowest plasmon is taken as the first energy at which ε₁ rises through zero with an ε₂ under 2, or under 5 if that zero is sharp. The strongest peak of energy loss can lie far higher. Over 8 eV ε₁ often grazes zero, so the plasmon can be many eV wide, and another zero could have counted. Its energy hasn't been tested against measurement."], "structure": {"cell": {"a": 4.224, "c": 6.095}, "sites": [["Ti", "2g", 0, 0.5, 0.2377], ["Ni", "1a", 0, 0, 0], ["Pt", "1c", 0.5, 0.5, 0.5], ["Cu", "1b", 0.5, 0.5, 0], ["Cu", "1d", 0, 0, 0.5], ["Al", "2g", 0, 0.5, 0.7588]], "relaxed_in": "r²SCAN", "starting_structure": "a calculated one from the Open Quantum Materials Database"}, "values": {"unscreened_plasma_energy_of_free_electrons_eV": 2.71, "polarisation_of_plasmon_and_onset": "none, as they are those of the mean ε", "lowest_plasmon_eV": 16.13, "interband_onset_eV": null, "reflectance_percent": {"450 nm": 41, "550 nm": 43, "633 nm": 49, "650 nm": 49}, "permittivity_at_633_nm": {"ε1": 4.2, "ε2": 18}, "dip_in_reflectance": {"wavelength_nm": 430, "reflectance_percent": 40}, "interband_ε2": {"0.5 eV": 5.8, "0.75 eV": 32, "1 eV": 47, "1.25 eV": 38, "1.5 eV": 24, "2 eV": 18, "3 eV": 12, "5 eV": 11}, "colour_CIELAB": {"L*": 73, "a*": 3, "b*": 4, "C*": 5}, "sunlight_absorbed_by_an_opaque_piece_percent": 48, "daylight_through_a_10_nm_film_percent": 29, "width_of_hyperbolic_range_eV": 0.0, "absorption_of_a_small_sphere_in_water_um2_per_um3": {"400 to 700 nm": 13, "700 to 1350 nm": 4.9}, "mean_interband_ε2_from_800_to_2500_nm": 32}, "ground_state": {"method": "r²SCAN", "program": "dft", "energy_above_hull_meV_per_atom": 6, "magnetic_order": "none"}, "notes_on_the_results": {"notes": ["The free electrons' plasma energy is 2.71 eV (2.7 across c and 2.8 along c). The mean ε₁ first rises through zero at 0.41 eV, but with an ε₂ of 13 that is too damped to count as a plasmon. The lowest zero that is sharp, or has little loss, is the plasmon at 16.13 eV.", "Up to 8 eV, the mean ε₂ of the transitions between bands has local peaks of 47 at 1.0 eV and 17 at 3.5 eV. It is already over 1 at 0.3 eV, the lowest energy that is looked at, so no onset is given. A clear window, in which it stays under 1 just above the plasmon, is looked for only where the plasmon lies under 5 eV.", "The absorption of a small sphere of it in water has no strong, clear peak between 0.5 and 5 eV, but rises to 45 μm² per μm³ by 5 eV. The sphere's plasmon needs ε₁ near −3.5 and a small ε₂.", "From 4.24 eV to 4.76 eV, ε₁ is negative for one polarisation and positive for another, and that is the widest of several such stretches. But to count as hyperbolic it has to be larger in size than ε₂ in both, and no such range is 0.05 eV wide. Within that stretch it comes nearest at 4.68 eV, where ε is −0.79 + 11i across c and 0.37 + 12i along c."]}, "run_times": {"this_property": ["r²SCAN single point with independent-particle optics (8 atoms, 500 k-points, 109 bands, k·p interpolation between the k-points): 81 s on 4 vCPUs (AMD EPYC)."]}}